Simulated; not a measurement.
{"formula": "C5H5AgN2O4", "space_group": "C2/c", "property": "relaxed structure and formation energy", "method": {"name": "r²SCAN+rVV10", "program": "dft", "known_error": "On molecular and organic crystals with hydrogen in our tests, none with a Hubbard U, it put 14 formation energies 0.1 eV per atom below their measured enthalpies, and made volumes 5% too small, on average. Its competing phases and elements may have used any of our builds. Put on one zero, their energies agreed within 0.13 meV per atom in nine of ten, but about one magnetic run in fifty ended in another state."}, "notes": ["The hull is built from a list of measured and predicted phases of these elements, in the same method. Most of those were relaxed by a learned potential and then loosely by DFT, which in a few left the potential's cell as it was.", "In our tests the cohesive energies of 22 transition metals missed by 0.4 eV per atom on average, and a compound carries its elements' errors in proportion.", "The formation energy leaves out zero-point energy, which matters with so much hydrogen, and in our tests those of compounds rich in N–H bonds lay 0.06 to 0.19 eV per atom below their measured enthalpies.", "An organic compound can lie far above the hull and still keep, since its bonds change only over high barriers.", "The groups are judged by their atoms' distances, and leave out bonds to metals.", "A label such as C1 counts that element's sites, in the structure's order.", "The formation energy is relative to fcc Ag, graphite, O₂ molecules, N₂ molecules and H₂ molecules.", "Our list of phases has no other structure of this formula, so none was compared.", "r²SCAN+rVV10 puts Cu's and Ag's filled d levels too high, so such a compound's gap is typically 0.6 to 1.1 eV too narrow, and can close."], "caution": "Some of these results are doubtful; see the notes after them.", "values": {"formation_energy_eV_per_atom": -0.254, "energy_above_hull_meV_per_atom": 442, "cohesive_energy_eV_per_atom": 4.63, "band_gap_eV": 2.86, "gap_is_direct": true, "least_direct_gap_eV": 2.86, "density_g_per_cm3": 2.6, "volume_Å3_per_atom": 9.95, "magnetic_order": "none", "covalent_groups_of_non_metals_per_formula_unit": {"C5H5NO": 1, "NO3": 1}, "dimensions_of_bonding": 1, "is_polar": false, "nearest_neighbours_Å": {"N–H": 1.02, "C–H": 1.08, "O–N": 1.24, "C–O": 1.28, "Ag–O": 2.28}, "neighbours": {"Ag": "7 O (3 at 2.28 to 2.35 and 4 at 2.74 to 2.97 Å) and 1 Ag at 2.87 Å", "C1 and C4": "1 H at 1.08 to 1.09 Å and 2 C at 1.36 to 1.42 Å (C–C–C 120 to 121°)", "C2": "1 O at 1.28 Å and 2 C at 1.42 Å", "C3 and C5": "1 H at 1.08 Å, 1 N at 1.35 Å and 1 C at 1.36 to 1.37 Å (N–C–C 120 to 121°)", "O1": "1 C at 1.28 Å and 4 Ag (2 at 2.32 to 2.35 and 2 at 2.89 to 2.97 Å)", "O2": "1 N at 1.24 Å and 1 Ag at 2.78 Å (N–O–Ag 84°)", "O3": "1 N at 1.28 Å and 2 Ag at 2.28 and 2.74 Å", "O4": "1 N at 1.24 Å", "N1": "3 O (2 at 1.24 and 1 at 1.28 Å)", "N2": "1 H at 1.02 Å and 2 C at 1.35 Å (C–N–C 122°)", "H1, H2, H3 and H5": "1 C at 1.08 to 1.09 Å", "H4": "1 N at 1.02 Å, facing 1 O at 2.00 Å (N–H···O 145°)"}, "shortest_distances_of_other_pairs_Å": {"Ag–N": 2.92, "Ag–C": 3.24}, "lowest_mixture_of_other_formulas": [{"formula": "NH4HCO3", "space_group": "Pccn", "share_of_atoms": 0.441, "formation_energy_eV_per_atom": -0.965, "structure_is_from": "the Materials Project"}, {"formula": "C3H3O3N3", "space_group": "C2/c", "share_of_atoms": 0.294, "formation_energy_eV_per_atom": -0.711, "structure_is_from": "the Materials Project"}, {"formula": "C", "share_of_atoms": 0.162}, {"formula": "Ag", "share_of_atoms": 0.059}, {"formula": "CO2", "space_group": "Pa-3", "share_of_atoms": 0.044, "formation_energy_eV_per_atom": -1.384, "structure_is_from": "the Materials Project"}], "energy_above_that_mixture_meV_per_atom": 442}, "measured": ["Measured at an unlisted temperature: a = 19.351 Å, b = 3.623 Å, c = 21.260 Å and β = 102.17° (Wu et al., Acta Crystallographica E, 2009; COD 2222070). The relaxed volume is 7.1% smaller. In the measured cell, the relaxed fractional coordinates put the farthest atom 0.61 Å from its measured place. One Ag atom's 5 nearest O in the measured crystal lie at a mean of 2.48 Å, and in the relaxed one the same atoms lie at a mean of 2.54 Å. Either the calculation or the measurement may be at fault, since published coordinates are often much less sure than the cell.", "Measured: volume 10.71 Å³/atom (296 K, diffraction)."], "structure": {"cell": {"a": 18.781, "b": 3.485, "c": 21.28, "beta": 103.65}, "sites": [["Ag", "8f", 0.0599, 0.1289, 0.0507], ["C", "8f", 0.061, 0.6005, 0.8514], ["C", "8f", 0.086, 0.4786, 0.9166], ["C", "8f", 0.1043, 0.5549, 0.8088], ["C", "8f", 0.1574, 0.3156, 0.9341], ["C", "8f", 0.1982, 0.2766, 0.8892], ["O", "8f", 0.0461, 0.5131, 0.9577], ["O", "8f", 0.1006, 0.1036, 0.6792], ["O", "8f", 0.1509, 0.275, 0.6013], ["O", "8f", 0.2019, 0.4324, 0.7006], ["N", "8f", 0.1512, 0.2691, 0.6616], ["N", "8f", 0.1714, 0.3942, 0.8278], ["H", "8f", 0.0074, 0.2677, 0.3364], ["H", "8f", 0.0889, 0.3568, 0.2587], ["H", "8f", 0.1784, 0.2148, 0.9832], ["H", "8f", 0.201, 0.3579, 0.7936], ["H", "8f", 0.2521, 0.1463, 0.8991]], "relaxed_in": "r²SCAN+rVV10", "before_relaxation": {"source": "a measured one from the Crystallography Open Database", "space_group": "C2/c", "cell": {"a": 19.351, "b": 3.623, "c": 21.26, "beta": 102.17}, "sites": [["Ag", "8f", 0.0549, 0.1811, 0.0569], ["C", "8f", 0.0622, 0.4738, 0.848], ["C", "8f", 0.0817, 0.3638, 0.9132], ["C", "8f", 0.1074, 0.429, 0.8079], ["C", "8f", 0.1503, 0.2112, 0.9333], ["C", "8f", 0.1932, 0.1714, 0.8906], ["O", "8f", 0.0393, 0.3999, 0.952], ["O", "8f", 0.1044, 0.0108, 0.6728], ["O", "8f", 0.1552, 0.2094, 0.5985], ["O", "8f", 0.2031, 0.3092, 0.6988], ["N", "8f", 0.1545, 0.1759, 0.6576], ["N", "8f", 0.1715, 0.2779, 0.8292], ["H", "8f", 0.0179, 0.4222, 0.3325], ["H", "8f", 0.0939, 0.4967, 0.2652], ["H", "8f", 0.1661, 0.138, 0.9758], ["H", "8f", 0.1981, 0.233, 0.8009], ["H", "8f", 0.238, 0.0694, 0.904]]}}, "notes_on_the_results": {"notes": ["DFT reaches this structure both by itself and after a learned potential has taken the relaxation's first steps. No distortion of lower symmetry was looked for, except any that an order of spins or orbitals brings, so the crystal may be unstable against one.", "The crystal's relaxation moved far from the starting structure.", "Its volume ends 7% smaller than in the measured structure from which it began. The calculation leaves out thermal and zero-point expansion.", "Through its 7 O, Ag shares faces with 3 Ag, edges with 2 Ag and 1 N, and a corner with 1 N. Through its 3 O, N1 shares an edge with 1 Ag, and a corner with 1 Ag. That count leaves out C.", "The strongest bonds, judged by their lengths, form chains, and the shortest contact between those is O–H at 2.00 Å. Between atoms other than H it is O–N at 2.90 Å.", "No moments survive from a start with parallel spins.", "The band gap is direct, at the zone-boundary point k = (0.5, 0.5, 0). Here k is in the reciprocal axes of the conventional cell."]}, "run_times": {"relaxation_and_ground_state": ["The learned potential PET-MAD, first guess at the structure, which DFT may not use (68 atoms): 39 s on 4 vCPUs (AMD EPYC).", "r²SCAN+rVV10 single point, 2 runs (68 atoms, 20 k-points, spin-polarised): 18 to 21 s each on 16 vCPUs (AMD EPYC).", "r²SCAN+rVV10 relaxation, 4 runs (68 atoms): from 13 s (12 k-points, 3 steps) to 61 s (20 k-points, 13 steps) on 16 vCPUs (AMD EPYC), summing to 2.5 min.", "r²SCAN+rVV10 single point with band energies, 3 runs (68 atoms, 20 k-points): from 31 s (bands at 52 k-points) to 32 s (bands at 45 k-points) on 16 vCPUs (AMD EPYC), summing to 94 s.", "Together these used 78 vCPU-minutes."]}}